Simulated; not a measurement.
{"formula": "LaGaBi2", "space_group": "P6/mmm", "property": "band gap", "method": {"name": "HSE06, without phonons or spin–orbit coupling, but for the values that name the coupling", "program": "dft", "known_error": "In our tests HSE06 closed several narrow gaps, of up to 0.3 eV, and an optical one of 0.75 eV. A zero can also be false where the real crystal has a lower symmetry."}, "structure": {"cell": {"a": 13.621, "c": 4.364}, "sites": [["La", "6l", 0.2257, 0.4514, 0], ["Ga", "6j", 0.1813, 0, 0], ["Bi", "1b", 0, 0, 0.5], ["Bi", "2d", "1/3", "2/3", 0.5], ["Bi", "3f", 0.5, 0, 0], ["Bi", "6k", 0.3243, 0, 0.5]], "relaxed_in": "r²SCAN+rVV10", "starting_structure": "a measured one from the Crystallography Open Database"}, "values": {"band_gap_eV": 0.0, "band_gap_with_spin_orbit_eV": 0.0}, "ground_state": {"method": "r²SCAN+rVV10", "program": "dft", "energy_above_hull_meV_per_atom": 0, "band_gap_eV": 0.0, "band_gap_with_spin_orbit_eV": 0.0, "magnetic_order": "none"}, "notes_on_the_results": {"notes": ["When HSE06 is made self-consistent with spin–orbit coupling, there is still no gap."]}, "run_times": {"this_property": ["HSE06 single point with band energies (24 atoms, 24 k-points, bands at 8 k-points): 8.8 min on 32 vCPUs (AMD EPYC).", "r²SCAN+SOC single point with band energies (24 atoms, 72 k-points, with a search for the band edges over many further k-points): 2.2 min on 16 vCPUs (AMD EPYC).", "HSE06+SOC single point with band energies (24 atoms, 24 k-points, bands at 4 k-points): 5.4 h on 16 vCPUs (Intel Xeon).", "r²SCAN single point (24 atoms, 24 k-points): 31 s on 4 vCPUs (AMD EPYC).", "r²SCAN single point (24 atoms, 176 k-points): 20 s on 16 vCPUs (AMD EPYC).", "r²SCAN single point with band energies (24 atoms, 81 k-points, bands at 64 k-points): 48 s on 16 vCPUs (AMD EPYC).", "Together these used 92 vCPU-hours."]}}